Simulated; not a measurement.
{"material": "amorphous Y₂O₃ on Ga₂AsP", "family": "amorphous insulators on silicon, germanium and other cubic channels", "design": {"channel": "Ga2AsP", "host": "Y", "guest": null, "share": 0.4, "nitrogen": 0}, "what": "one periodic stack of amorphous Y₂O₃ and Ga₂AsP(001), with two interfaces", "formula": "Ga48Y48As20O84P20", "method": "A stack is periodic, with two abrupt interfaces on Ga₂AsP(001), and has no native oxide, interlayer, hydrogen or fixed charge. Both of the channel's faces end in Ga. The insulator has just enough extra anions to take the electrons of the faces' cut bonds. The channel is an unstrained, ordered cell of eight atoms, and not a random alloy. The insulator was melted and quenched between the faces by the learned potential PET-MAD, with every mass set to 25 u, under restraints that keep the channel whole, its back bonds free of anions, the anions apart and the film unpolarised. Then r²SCAN relaxed it for up to about eight steps at one k-point, with the channel's inner planes held, and lined up the two sides by the potentials at their atoms. The insulator's edges are medians over 6 cells of the glass alone, which PET-MAD quenched and r²SCAN relaxed. They are from PBE0 with 1/ε∞ of exact exchange, in one snapshot of PET-MAD's zero-point and 300 K vibrations. The channel's edges are HSE06's at r²SCAN's lattice, with the valence edge raised as spin–orbit coupling raises r²SCAN's. The code is our DFT code, but for the channel's lattice and spin–orbit shift and the glass's ε∞, which are VASP's.", "check_against_measurements": {"summary": "This method failed its check, against internal photoemission from one group on 12 channels and photoemission from seven groups on silicon. Between channels, a change in the insulator's conduction edge over the channel's valence edge was 0.68 eV off (root mean square), where 0.5 was allowed and predicting no change gives 0.70. A change of insulator was 0.69 eV off for electrons, against 0.64, and 0.87 for holes, against 0.92. Without silica, both were about twice as far off as predicting no change. Against internal photoemission, the conduction edges of insulators other than silica lay 0.5 eV too low on silicon, on average, and 0.5 eV too high on germanium. Barriers for holes were 0.7 eV too high on average, and Al₂O₃'s and HfO₂'s on silicon 0.9 to 2.3 eV too high. Nine of the alloy channels weren't compared, SiGe among them. The channel's gap, which the barrier for electrons subtracts, is unchecked, as are the density, the permittivity and the bonds.", "properties": {}}, "caveats": ["The potential feels no long-range field, and it sets where the ions near the interface end up, and so the interface's dipole. Melting eight pairs again in r²SCAN moved their mean barriers by up to 0.7 eV, and the standard errors leave that out.", "A stack has a gap if r²SCAN gives it over 0.3 eV at its one k-point. The others are averaged in, and the mean is unsound if they are the majority.", "By our own rule, a cell is partly crystallised if its cations' strongest Bragg peak is over half a perfect crystal's. Glassy ones have 0.15 to 0.4 of it, and some lie between.", "The hybrid's gaps of these glasses can miss those of real films by about 2 eV either way. Silica's is 9.9 eV against a measured 8.9 (Afanas'ev and Stesmans, 2000)."], "this_stack": {"electron_barrier_ev": 1.447, "hole_barrier_ev": 2.202, "r2scan_gap_at_one_k_point_ev": 2.126}, "mean_of_all_stacks": {"electron_barrier_ev": 1.359, "hole_barrier_ev": 2.289, "percent_with_a_gap": 100.0}, "partly_crystallised": false, "strongest_bragg_peak_of_the_cations": 0.188, "mean_atom_of_the_channel_faces": {"bonds_to_insulator_anions": 2.0, "bonds_to_insulator_cations": 0.062, "bonds_along_the_face": 0.0, "share_with_under_four_bonds": 0.0}, "largest_force_left_ev_angstrom": 0.041, "quench_ps": 13.8, "structure_from_learned_potential": {"lattice_angstrom": [[11.115, 0.0, 0.0], [0.0, 11.115, 0.0], [0.0, 0.0, 31.486]], "sites_fractional": [["Ga", 0.0335, 0.0204, 0.4459], ["Ga", 0.2321, 0.2481, 0.44], ["Ga", 0.0401, 0.5165, 0.435], ["Ga", 0.2337, 0.7569, 0.4369], ["Ga", 0.5502, 0.0033, 0.4424], ["Ga", 0.7353, 0.2465, 0.4415], ["Ga", 0.533, 0.4804, 0.4533], ["Ga", 0.7246, 0.7464, 0.4455], ["P", 0.134, 0.3771, 0.3924], ["As", 0.3805, 0.1197, 0.4021], ["P", 0.1241, 0.8871, 0.3952], ["As", 0.3869, 0.6211, 0.4046], ["P", 0.6275, 0.3775, 0.3965], ["As", 0.8776, 0.1221, 0.402], ["P", 0.6291, 0.869, 0.3947], ["As", 0.8738, 0.6286, 0.402], ["Ga", 0.0014, 0.2474, 0.3537], ["Ga", 0.2506, 0.0056, 0.3529], ["Ga", 0.0033, 0.7538, 0.354], ["Ga", 0.257, 0.5085, 0.3533], ["Ga", 0.5018, 0.2497, 0.3546], ["Ga", 0.7524, 0.0041, 0.3534], ["Ga", 0.4995, 0.7438, 0.3536], ["Ga", 0.748, 0.504, 0.3537], ["P", 0.125, 0.125, 0.3089], ["As", 0.375, 0.375, 0.3089], ["P", 0.125, 0.625, 0.3089], ["As", 0.375, 0.875, 0.3089], ["P", 0.625, 0.125, 0.3089], ["As", 0.875, 0.375, 0.3089], ["P", 0.625, 0.625, 0.3089], ["As", 0.875, 0.875, 0.3089], ["Ga", 0.0044, 0.0, 0.2648], ["Ga", 0.2456, 0.25, 0.2648], ["Ga", 0.0044, 0.5, 0.2648], ["Ga", 0.2456, 0.75, 0.2648], ["Ga", 0.5044, 0.0, 0.2648], ["Ga", 0.7456, 0.25, 0.2648], ["Ga", 0.5044, 0.5, 0.2648], ["Ga", 0.7456, 0.75, 0.2648], ["P", 0.125, 0.375, 0.2206], ["As", 0.375, 0.125, 0.2206], ["P", 0.125, 0.875, 0.2206], ["As", 0.375, 0.625, 0.2206], ["P", 0.625, 0.375, 0.2206], ["As", 0.875, 0.125, 0.2206], ["P", 0.625, 0.875, 0.2206], ["As", 0.875, 0.625, 0.2206], ["Ga", 0.0044, 0.25, 0.1765], ["Ga", 0.2456, 0.0, 0.1765], ["Ga", 0.0044, 0.75, 0.1765], ["Ga", 0.2456, 0.5, 0.1765], ["Ga", 0.5044, 0.25, 0.1765], ["Ga", 0.7456, 0.0, 0.1765], ["Ga", 0.5044, 0.75, 0.1765], ["Ga", 0.7456, 0.5, 0.1765], ["P", 0.125, 0.125, 0.1324], ["As", 0.375, 0.375, 0.1324], ["P", 0.125, 0.625, 0.1324], ["As", 0.375, 0.875, 0.1324], ["P", 0.625, 0.125, 0.1324], ["As", 0.875, 0.375, 0.1324], ["P", 0.625, 0.625, 0.1324], ["As", 0.875, 0.875, 0.1324], ["Ga", 0.0057, 0.0015, 0.0863], ["Ga", 0.2529, 0.244, 0.0863], ["Ga", 0.0103, 0.4987, 0.0905], ["Ga", 0.2484, 0.7464, 0.0866], ["Ga", 0.5016, 0.0055, 0.0864], ["Ga", 0.7435, 0.2494, 0.0868], ["Ga", 0.506, 0.5021, 0.0862], ["Ga", 0.7426, 0.751, 0.091], ["P", 0.1362, 0.3822, 0.0473], ["As", 0.3852, 0.1309, 0.0354], ["P", 0.1328, 0.8748, 0.0411], ["As", 0.383, 0.6299, 0.0381], ["P", 0.6282, 0.3779, 0.041], ["As", 0.8753, 0.1294, 0.0394], ["P", 0.6237, 0.8705, 0.0465], ["As", 0.8779, 0.6283, 0.0509], ["Ga", 0.0029, 0.2844, 0.0027], ["Ga", 0.2861, 0.9718, 0.9941], ["Ga", 0.9791, 0.7643, 0.0047], ["Ga", 0.2578, 0.4932, 0.9973], ["Ga", 0.4895, 0.2935, 0.9893], ["Ga", 0.7413, 0.9833, 0.001], ["Ga", 0.5061, 0.7701, 0.9939], ["Ga", 0.7857, 0.4834, 0.0055], ["O", 0.278, 0.824, 0.488], ["O", 0.6395, 0.5689, 0.7852], ["O", 0.5059, 0.8007, 0.5633], ["Y", 0.4034, 0.6936, 0.6071], ["O", 0.5392, 0.2405, 0.785], ["Y", 0.6562, 0.4669, 0.9055], ["O", 0.0831, 0.5905, 0.7565], ["O", 0.8108, 0.3586, 0.8987], ["Y", 0.1274, 0.0306, 0.6805], ["O", 0.0774, 0.2147, 0.9566], ["Y", 0.2686, 0.6264, 0.7244], ["O", 0.6329, 0.6133, 0.4717], ["O", 0.7826, 0.6138, 0.6602], ["O", 0.4119, 0.5008, 0.7379], ["O", 0.7616, 0.2753, 0.7215], ["O", 0.7842, 0.3254, 0.4896], ["O", 0.4012, 0.8763, 0.9688], ["Y", 0.3716, 0.8424, 0.803], ["O", 0.9535, 0.2477, 0.5685], ["Y", 0.4605, 0.7518, 0.5018], ["Y", 0.8802, 0.9163, 0.7376], ["Y", 0.4371, 0.518, 0.8061], ["Y", 0.7032, 0.3525, 0.7911], ["Y", 0.9495, 0.6271, 0.7003], ["O", 0.8077, 0.0008, 0.6741], ["O", 0.8804, 0.0927, 0.9023], ["O", 0.1897, 0.975, 0.9472], ["Y", 0.1594, 0.0852, 0.7829], ["Y", 0.4349, 0.2391, 0.8504], ["Y", 0.7082, 0.8307, 0.6554], ["O", 0.1573, 0.4489, 0.5613], ["Y", 0.4146, 0.8979, 0.6874], ["O", 0.2854, 0.7424, 0.6652], ["O", 0.4486, 0.5088, 0.6071], ["O", 0.7891, 0.0528, 0.558], ["Y", 0.414, 0.4095, 0.666], ["O", 0.5621, 0.9924, 0.6342], ["O", 0.5488, 0.1703, 0.5612], ["O", 0.5958, 0.4639, 0.6861], ["O", 0.3112, 0.092, 0.5479], ["O", 0.0502, 0.8863, 0.8919], ["Y", 0.0023, 0.0267, 0.9493], ["O", 0.56, 0.4114, 0.8485], ["O", 0.9396, 0.6734, 0.5342], ["O", 0.3376, 0.8463, 0.8777], ["O", 0.6582, 0.0129, 0.9526], ["O", 0.6166, 0.1452, 0.4616], ["Y", 0.8846, 0.8778, 0.5361], ["Y", 0.6101, 0.9681, 0.5626], ["O", 0.7864, 0.6122, 0.8762], ["O", 0.0632, 0.3782, 0.8749], ["Y", 0.9683, 0.2721, 0.7293], ["O", 0.3533, 0.6041, 0.5286], ["O", 0.9208, 0.3537, 0.7936], ["Y", 0.7297, 0.7269, 0.821], ["O", 0.307, 0.3893, 0.8336], ["O", 0.2909, 0.6549, 0.8018], ["O", 0.1368, 0.6347, 0.4569], ["Y", 0.4442, 0.1753, 0.5032], ["O", 0.2317, 0.4825, 0.6758], ["O", 0.1038, 0.163, 0.4637], ["Y", 0.9081, 0.9554, 0.8489], ["Y", 0.1448, 0.6239, 0.5276], ["O", 0.2762, 0.3027, 0.4939], ["Y", 0.5879, 0.6334, 0.7194], ["O", 0.5869, 0.743, 0.9431], ["O", 0.7967, 0.9994, 0.7909], ["O", 0.7528, 0.5632, 0.9567], ["O", 0.5068, 0.3831, 0.4991], ["O", 0.0341, 0.9447, 0.4975], ["O", 0.0125, 0.0718, 0.7366], ["Y", 0.9128, 0.1046, 0.6143], ["O", 0.3534, 0.0832, 0.809], ["O", 0.2993, 0.1784, 0.8951], ["Y", 0.1952, 0.9411, 0.5414], ["Y", 0.5261, 0.8968, 0.9012], ["Y", 0.39, 0.1311, 0.6124], ["Y", 0.9509, 0.5087, 0.9145], ["Y", 0.8165, 0.5168, 0.5024], ["O", 0.5504, 0.0783, 0.8724], ["O", 0.7479, 0.2337, 0.6276], ["O", 0.8739, 0.8861, 0.9801], ["O", 0.7388, 0.8364, 0.4928], ["O", 0.0242, 0.6193, 0.6317], ["O", 0.9109, 0.7923, 0.8007], ["Y", 0.9247, 0.2488, 0.8553], ["Y", 0.1276, 0.4261, 0.8075], ["O", 0.1798, 0.5311, 0.9469], ["O", 0.7361, 0.2022, 0.8357], ["O", 0.351, 0.372, 0.9718], ["O", 0.3015, 0.3055, 0.6128], ["O", 0.1772, 0.8969, 0.8072], ["Y", 0.1206, 0.7888, 0.6317], ["Y", 0.2194, 0.0055, 0.8764], ["O", 0.9875, 0.6941, 0.9508], ["O", 0.2751, 0.0266, 0.7243], ["O", 0.0506, 0.2001, 0.6583], ["O", 0.0342, 0.9484, 0.5939], ["Y", 0.0911, 0.7228, 0.8107], ["O", 0.5427, 0.0278, 0.7326], ["Y", 0.6194, 0.0485, 0.8047], ["O", 0.424, 0.7654, 0.74], ["Y", 0.116, 0.3933, 0.6332], ["O", 0.4642, 0.2152, 0.6766], ["O", 0.7793, 0.4652, 0.5668], ["O", 0.9525, 0.429, 0.6847], ["Y", 0.7405, 0.2597, 0.556], ["O", 0.216, 0.7626, 0.5728], ["O", 0.756, 0.7652, 0.7232], ["Y", 0.1632, 0.7292, 0.9174], ["Y", 0.6542, 0.1288, 0.6818], ["Y", 0.2076, 0.3274, 0.9206], ["O", 0.1552, 0.2795, 0.7623], ["O", 0.75, 0.8619, 0.8768], ["Y", 0.0779, 0.3, 0.5205], ["O", 0.5756, 0.2998, 0.9392], ["O", 0.9157, 0.4068, 0.98], ["O", 0.0583, 0.1024, 0.8415], ["O", 0.0824, 0.6246, 0.8688], ["Y", 0.7609, 0.4043, 0.6636], ["Y", 0.4067, 0.1695, 0.7424], ["Y", 0.7835, 0.7489, 0.9312], ["O", 0.7738, 0.8098, 0.5914], ["O", 0.5594, 0.8473, 0.8255], ["Y", 0.8538, 0.6276, 0.5963], ["O", 0.2787, 0.9823, 0.6373], ["Y", 0.695, 0.1639, 0.9092], ["Y", 0.3647, 0.4241, 0.5525], ["O", 0.0025, 0.4565, 0.4882], ["O", 0.5338, 0.7478, 0.661], ["O", 0.4987, 0.9641, 0.4961], ["O", 0.0267, 0.8284, 0.6935]]}, "structure_after_r2scan": {"lattice_angstrom": [[11.115, 0.0, 0.0], [0.0, 11.115, 0.0], [0.0, 0.0, 31.486]], "sites_fractional": [["Ga", 0.0279, 0.0136, 0.4462], ["Ga", 0.2262, 0.2438, 0.4405], ["Ga", 0.0325, 0.5128, 0.4351], ["Ga", 0.2274, 0.752, 0.4375], ["Ga", 0.5434, 0.9994, 0.4417], ["Ga", 0.7297, 0.2405, 0.4416], ["Ga", 0.525, 0.4761, 0.4526], ["Ga", 0.7176, 0.7409, 0.446], ["P", 0.1296, 0.3739, 0.3927], ["As", 0.3764, 0.1182, 0.4019], ["P", 0.1212, 0.8834, 0.3951], ["As", 0.3825, 0.618, 0.4047], ["P", 0.6251, 0.3742, 0.3965], ["As", 0.874, 0.1187, 0.4022], ["P", 0.627, 0.866, 0.3946], ["As", 0.8689, 0.6268, 0.4021], ["Ga", 0.9988, 0.2443, 0.3538], ["Ga", 0.248, 0.003, 0.3529], ["Ga", 0.0004, 0.7507, 0.3541], ["Ga", 0.2534, 0.5052, 0.3535], ["Ga", 0.5003, 0.2474, 0.3546], ["Ga", 0.7498, 0.0014, 0.3534], ["Ga", 0.4976, 0.7416, 0.3538], ["Ga", 0.7453, 0.5015, 0.3538], ["P", 0.125, 0.125, 0.3089], ["As", 0.375, 0.375, 0.3089], ["P", 0.125, 0.625, 0.3089], ["As", 0.375, 0.875, 0.3089], ["P", 0.625, 0.125, 0.3089], ["As", 0.875, 0.375, 0.3089], ["P", 0.625, 0.625, 0.3089], ["As", 0.875, 0.875, 0.3089], ["Ga", 0.0044, 0.0, 0.2648], ["Ga", 0.2456, 0.25, 0.2648], ["Ga", 0.0044, 0.5, 0.2648], ["Ga", 0.2456, 0.75, 0.2648], ["Ga", 0.5044, 0.0, 0.2648], ["Ga", 0.7456, 0.25, 0.2648], ["Ga", 0.5044, 0.5, 0.2648], ["Ga", 0.7456, 0.75, 0.2648], ["P", 0.125, 0.375, 0.2206], ["As", 0.375, 0.125, 0.2206], ["P", 0.125, 0.875, 0.2206], ["As", 0.375, 0.625, 0.2206], ["P", 0.625, 0.375, 0.2206], ["As", 0.875, 0.125, 0.2206], ["P", 0.625, 0.875, 0.2206], ["As", 0.875, 0.625, 0.2206], ["Ga", 0.0044, 0.25, 0.1765], ["Ga", 0.2456, 0.0, 0.1765], ["Ga", 0.0044, 0.75, 0.1765], ["Ga", 0.2456, 0.5, 0.1765], ["Ga", 0.5044, 0.25, 0.1765], ["Ga", 0.7456, 0.0, 0.1765], ["Ga", 0.5044, 0.75, 0.1765], ["Ga", 0.7456, 0.5, 0.1765], ["P", 0.125, 0.125, 0.1324], ["As", 0.375, 0.375, 0.1324], ["P", 0.125, 0.625, 0.1324], ["As", 0.375, 0.875, 0.1324], ["P", 0.625, 0.125, 0.1324], ["As", 0.875, 0.375, 0.1324], ["P", 0.625, 0.625, 0.1324], ["As", 0.875, 0.875, 0.1324], ["Ga", 0.0047, 0.001, 0.0859], ["Ga", 0.2511, 0.2447, 0.086], ["Ga", 0.0091, 0.4997, 0.0901], ["Ga", 0.2472, 0.7461, 0.0863], ["Ga", 0.5, 0.0061, 0.0863], ["Ga", 0.7418, 0.2496, 0.0869], ["Ga", 0.5055, 0.5023, 0.0862], ["Ga", 0.7423, 0.7504, 0.0907], ["P", 0.1318, 0.3805, 0.0465], ["As", 0.3807, 0.1283, 0.0355], ["P", 0.1278, 0.8713, 0.041], ["As", 0.3806, 0.6279, 0.0383], ["P", 0.6247, 0.3761, 0.0414], ["As", 0.8702, 0.1265, 0.0397], ["P", 0.6201, 0.8694, 0.047], ["As", 0.8732, 0.6246, 0.05], ["Ga", 0.9955, 0.28, 0.0027], ["Ga", 0.2773, 0.9693, 0.994], ["Ga", 0.9726, 0.7607, 0.0037], ["Ga", 0.2559, 0.4901, 0.9969], ["Ga", 0.4848, 0.2894, 0.9898], ["Ga", 0.736, 0.9807, 0.0004], ["Ga", 0.5003, 0.7717, 0.9944], ["Ga", 0.7806, 0.4794, 0.004], ["O", 0.2728, 0.8218, 0.4878], ["O", 0.6284, 0.5561, 0.7836], ["O", 0.4931, 0.7946, 0.5626], ["Y", 0.3895, 0.6853, 0.6054], ["O", 0.5265, 0.2304, 0.7834], ["Y", 0.6453, 0.4603, 0.9042], ["O", 0.0744, 0.5703, 0.7556], ["O", 0.8002, 0.3529, 0.8961], ["Y", 0.1174, 0.0142, 0.6781], ["O", 0.0679, 0.2083, 0.9565], ["Y", 0.2568, 0.619, 0.7226], ["O", 0.6267, 0.6072, 0.4719], ["O", 0.7747, 0.6021, 0.6618], ["O", 0.401, 0.4959, 0.7346], ["O", 0.7491, 0.2628, 0.7205], ["O", 0.7821, 0.3164, 0.49], ["O", 0.3944, 0.8759, 0.9696], ["Y", 0.3582, 0.8327, 0.8022], ["O", 0.9463, 0.2398, 0.5695], ["Y", 0.452, 0.7447, 0.5009], ["Y", 0.8671, 0.898, 0.7368], ["Y", 0.4266, 0.5071, 0.8032], ["Y", 0.6929, 0.3398, 0.7886], ["Y", 0.9481, 0.6036, 0.6976], ["O", 0.7971, 0.9911, 0.6735], ["O", 0.8698, 0.0866, 0.9006], ["O", 0.1824, 0.9747, 0.9468], ["Y", 0.1458, 0.066, 0.7809], ["Y", 0.4207, 0.2304, 0.8479], ["Y", 0.6936, 0.8238, 0.6549], ["O", 0.1475, 0.4372, 0.5606], ["Y", 0.4036, 0.8878, 0.686], ["O", 0.2717, 0.7341, 0.6635], ["O", 0.434, 0.501, 0.6067], ["O", 0.7817, 0.0427, 0.5577], ["Y", 0.4006, 0.4, 0.6649], ["O", 0.553, 0.9822, 0.6338], ["O", 0.5417, 0.1612, 0.5606], ["O", 0.5841, 0.4504, 0.6846], ["O", 0.3062, 0.0815, 0.5468], ["O", 0.0377, 0.8852, 0.8935], ["Y", 0.9921, 0.0206, 0.9478], ["O", 0.5417, 0.4014, 0.8491], ["O", 0.9268, 0.6634, 0.5349], ["O", 0.3251, 0.8389, 0.8778], ["O", 0.6525, 0.0088, 0.9521], ["O", 0.6122, 0.1393, 0.4622], ["Y", 0.8767, 0.8679, 0.5364], ["Y", 0.6017, 0.958, 0.5605], ["O", 0.7727, 0.6063, 0.875], ["O", 0.0551, 0.3715, 0.8733], ["Y", 0.9561, 0.2506, 0.7263], ["O", 0.3426, 0.5973, 0.5281], ["O", 0.9127, 0.3375, 0.7908], ["Y", 0.7159, 0.7199, 0.8189], ["O", 0.2975, 0.3735, 0.8238], ["O", 0.2806, 0.6447, 0.8007], ["O", 0.1286, 0.6315, 0.4573], ["Y", 0.4369, 0.168, 0.5027], ["O", 0.2156, 0.4736, 0.6743], ["O", 0.0992, 0.1556, 0.4638], ["Y", 0.8979, 0.9448, 0.8477], ["Y", 0.1304, 0.6113, 0.5276], ["O", 0.2679, 0.2956, 0.4947], ["Y", 0.575, 0.6229, 0.7174], ["O", 0.5792, 0.7411, 0.9437], ["O", 0.7814, 0.9806, 0.7902], ["O", 0.744, 0.5566, 0.9551], ["O", 0.4988, 0.3775, 0.4982], ["O", 0.0261, 0.9379, 0.498], ["O", 0.0003, 0.0515, 0.7346], ["Y", 0.8999, 0.0931, 0.6145], ["O", 0.3396, 0.068, 0.8081], ["O", 0.2839, 0.1776, 0.8931], ["Y", 0.1883, 0.9321, 0.5413], ["Y", 0.5159, 0.8889, 0.8996], ["Y", 0.3823, 0.1211, 0.6111], ["Y", 0.9375, 0.5042, 0.9118], ["Y", 0.8061, 0.5087, 0.5021], ["O", 0.5373, 0.0708, 0.8714], ["O", 0.7368, 0.222, 0.6271], ["O", 0.8662, 0.8814, 0.9799], ["O", 0.7288, 0.8288, 0.4941], ["O", 0.011, 0.6034, 0.6292], ["O", 0.9001, 0.7777, 0.7994], ["Y", 0.9153, 0.2401, 0.8541], ["Y", 0.1151, 0.4053, 0.8021], ["O", 0.1815, 0.5313, 0.9463], ["O", 0.726, 0.1921, 0.8335], ["O", 0.3457, 0.3663, 0.972], ["O", 0.2913, 0.2947, 0.612], ["O", 0.1616, 0.8817, 0.8075], ["Y", 0.1051, 0.7738, 0.6301], ["Y", 0.2091, 0.0001, 0.8758], ["O", 0.9783, 0.6875, 0.9505], ["O", 0.2633, 0.0108, 0.723], ["O", 0.0405, 0.1839, 0.6578], ["O", 0.0234, 0.9372, 0.5953], ["Y", 0.0797, 0.7057, 0.809], ["O", 0.5291, 0.0188, 0.7318], ["Y", 0.6064, 0.0376, 0.8031], ["O", 0.4105, 0.7565, 0.7389], ["Y", 0.1057, 0.3764, 0.6309], ["O", 0.4503, 0.2045, 0.6759], ["O", 0.7657, 0.4551, 0.5664], ["O", 0.9424, 0.4092, 0.6825], ["Y", 0.7327, 0.2489, 0.5554], ["O", 0.2019, 0.7518, 0.5717], ["O", 0.7269, 0.7635, 0.7233], ["Y", 0.1531, 0.7238, 0.9165], ["Y", 0.641, 0.1183, 0.6814], ["Y", 0.195, 0.3226, 0.9217], ["O", 0.1439, 0.2579, 0.7578], ["O", 0.7387, 0.8544, 0.8756], ["Y", 0.0661, 0.2913, 0.5196], ["O", 0.5735, 0.2952, 0.9406], ["O", 0.9102, 0.4024, 0.9788], ["O", 0.0472, 0.0934, 0.8395], ["O", 0.0666, 0.6215, 0.8692], ["Y", 0.749, 0.3918, 0.6626], ["Y", 0.391, 0.1587, 0.7413], ["Y", 0.7739, 0.7439, 0.9304], ["O", 0.7623, 0.8002, 0.5913], ["O", 0.5449, 0.838, 0.8255], ["Y", 0.8369, 0.6175, 0.5963], ["O", 0.2707, 0.973, 0.6354], ["Y", 0.6838, 0.1573, 0.9073], ["Y", 0.3545, 0.4165, 0.5512], ["O", 0.9952, 0.4528, 0.4884], ["O", 0.5204, 0.7359, 0.6592], ["O", 0.4929, 0.9567, 0.4952], ["O", 0.0149, 0.8041, 0.6935]]}, "definitions": "The barrier for holes is the channel's valence edge less the insulator's, and that for electrons is the insulator's conduction edge less the channel's. By our own rule, the glass's valence edge passes over one filled level for every 20 anions, which in oxides usually puts it 0.2 to 0.7 eV under the highest, and with nitrogen can put it further. Its conduction edge passes over up to as many empty levels that are spread over fewer than ten atoms.", "run_times": ["r²SCAN and HSE06 on the channel's crystal in our DFT code (8 atoms): 49 s on 16 vCPUs (AMD EPYC).", "melt, quench and vibrations of the glass with PET-MAD, 6 runs (100 atoms): 794 to 1,457 s each on 4 vCPUs (AMD EPYC, Intel Xeon).", "r²SCAN relaxation of the glass in our DFT code, 6 runs (100 atoms): 71 to 793 s each on 16 vCPUs (AMD EPYC, Intel Xeon).", "levels of the glass in our DFT code, once with HSE06 and twice with dielectric-dependent PBE0, 6 runs (100 atoms): 268 to 374 s each on 16 vCPUs (AMD EPYC, Intel Xeon).", "melt and quench of the insulator on the channel with PET-MAD, 10 runs (220 atoms): 635 to 1,402 s each on 16 vCPUs (AMD EPYC, Intel Xeon).", "r²SCAN relaxation of the stack in our DFT code, 10 runs (220 atoms): 168 to 568 s each on 16 vCPUs (AMD EPYC, Intel Xeon)."]}